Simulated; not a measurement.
{"formula": "Fe2Co5Si", "space_group": "Pbam", "property": "orbital make-up of the electronic states", "method": {"name": "r²SCAN, with Löwdin's projections of the states", "program": "our DFT code", "known_error": "In our tests on 61 crystals, our DFT code and VASP agreed within 0.05 eV on a centre and 1 point on a share nine times in ten, but another choice of orbitals often changes a share by 10 to 60% of itself, and typically moves a centre by 0.1 eV, or by 0.3 for an early metal's d and 0.7 for a metal's p."}, "notes": ["Our DFT code projects the states on free atoms' orbitals, made orthogonal by Löwdin's method, and our own script averages over energy, so counts and shares are approximate.", "A shell's centre is the mean energy of the middle 80% of its filled states, over all its element's atoms, and its marks are the means around their 10% and 90% points. Its count includes its share of the bonds, so a formally empty shell has one too.", "Energies are from the Fermi level, and states are counted down to −12 eV, or −17 for Si 3p. A shell may have gaps between its marks, so its centre is a mean and needn't be a level. Weight in a distant band can pull a mark far out, and the centre too.", "Densities of states are of both spins, and are converged to about 5%, except beside narrow peaks and in dips. Those at the Fermi level are averaged over about 0.1 eV, so beside a steep edge they take in its tail.", "The rest of the states lies in shells that aren't named, such as most elements' outer s, or in no orbital, as between the atoms. Most metals' empty p shells aren't projected on, so their neighbours' counts and shares take in part of that weight.", "The remaining notes are on the crystal's structure and ground state.", "r²SCAN puts the magnetic metals Cr, Fe and Co too low in energy beside many of their compounds, so one that has been made can seem unstable, most of all where that element is among its competing phases.", "r²SCAN can give a metal moments that are too large, or that the real one lacks, and can choose the wrong order."], "structure": {"cell": {"a": 4.817, "b": 9.442, "c": 3.862}, "sites": [["Fe", "4g", 0.1679, 0.1293, 0], ["Co", "2b", 0, 0, 0.5], ["Co", "4g", 0.173, 0.3859, 0], ["Co", "4h", 0.1292, 0.7459, 0.5], ["Si", "2d", 0, 0.5, 0.5]], "relaxed_in": "r²SCAN", "starting_structure": "a calculated one from the Alexandria database"}, "values": {"filled_shells": {"Fe 3d": {"electrons_per_atom": 6.7, "centre_eV": -3.22, "lower_mark_eV": -5.2, "upper_mark_eV": -1.3}, "Co 3d": {"electrons_per_atom": 7.8, "centre_eV": -2.48, "lower_mark_eV": -4.7, "upper_mark_eV": -0.8}, "Si 3p": {"electrons_per_atom": 3.2, "centre_eV": -4.9, "lower_mark_eV": -7.2, "upper_mark_eV": -1.6}}, "states_at_the_fermi_level_per_eV_per_atom": 0.53, "mean_states_per_eV_per_atom_in_ranges_from_the_fermi_level": {"−1.5 to 0 eV": 1.03, "−0.3 to 0 eV": 0.64, "0 to 0.3 eV": 0.5, "0 to 1.5 eV": 0.69}, "shares_at_the_fermi_level_percent": {"Co 3d": 69, "Fe 3d": 12, "Si 3p": 5, "the rest": 14}, "states_at_the_fermi_level_per_eV_per_atom_of_its_element": {"Fe 3d": 0.26, "Co 3d": 0.59, "Si 3p": 0.23}}, "ground_state": {"method": "r²SCAN", "program": "our DFT code", "energy_above_hull_meV_per_atom": 91, "magnetic_order": "ferromagnetic"}, "notes_on_the_results": {"notes": ["Within 1.5 eV of the Fermi level the density of states, per eV and atom and averaged over about 0.1 eV, is highest (1.80) at the lower end of that range. Within 1.5 eV of the Fermi level it is lowest (0.37) at +0.70 eV."]}, "run_times": {"this_property": ["Our DFT code, r²SCAN single point with density of states (16 atoms, 288 k-points, 1,666-point k-mesh for the density of states, spin-polarised): 2.0 min on 16 vCPUs (AMD EPYC)."]}}